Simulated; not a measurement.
{"formula": "Sr2Cu2TeSeF2", "space_group": "P4mm", "property": "lattice thermal conductivity", "of": {"temperature_K": 300}, "method": {"name": "harmonic phonons by finite displacements in r²SCAN", "program": "Our DFT code for the forces and phonopy 4.13 for the interpolation, with our own scripts for the force constants and sums", "known_error": "In our tests of r²SCAN, 11 of 136 crystals with a measured structure had an imaginary mode, and in 7 crystals whose lowest mode was at 20i to 73i cm⁻¹, VASP's lay within 9 cm⁻¹ of it."}, "notes": ["The values leave out spin–orbit coupling.", "The remaining notes are on the crystal's structure and ground state.", "r²SCAN puts Cu's and Ag's filled d levels too high, so such a compound's gap is typically 0.6 to 1.1 eV too narrow, and can close.", "With spin–orbit coupling a gap in r²SCAN is usually too narrow, so it needn't be nearer the real one than the gap without."], "values": {"conductivity_W_per_m_K": null}, "structure": {"cell": {"a": 4.143, "c": 9.048}, "sites": [["Sr", "1a", 0, 0, 0], ["Sr", "1b", 0.5, 0.5, 0.3057], ["Cu", "2c", 0.5, 0, 0.6789], ["Te", "1a", 0, 0, 0.4965], ["Se", "1b", 0.5, 0.5, 0.8386], ["F", "2c", 0.5, 0, 0.1547]], "relaxed_in": "r²SCAN", "starting_structure": "a calculated one from the Open Quantum Materials Database"}, "ground_state": {"method": "r²SCAN", "program": "our DFT code", "energy_above_hull_meV_per_atom": 31, "magnetic_order": "none"}, "notes_on_the_results": {"notes": ["No conductivity was calculated, since the Boltzmann equation needs every phonon to be real.", "There are imaginary modes at 1 of the 7 wavevectors that were calculated. The lowest calculated mode is 18i cm⁻¹ at Z. It has 50% of its kinetic energy on Cu, 17% on Sr, 15% on Te and 15% on Se, and moves the atoms mostly perpendicular to c. Cu moves furthest. So the crystal would probably distort at 0 K, unless zero-point motion prevents it. Heat can make such a structure stable, which harmonic phonons can't show."]}, "run_times": {"this_property": ["Our DFT code, r²SCAN single point, 13 runs (8 atoms, 144 k-points): 16 to 36 s each on 4 vCPUs (AMD EPYC), summing to 5.4 min.", "Our DFT code, r²SCAN single point, 44 runs: from 9 s (16 atoms, 72 k-points) to 40 s (32 atoms, 36 k-points) on 16 vCPUs (AMD EPYC), summing to 15 min.", "Our DFT code, r²SCAN DFPT permittivity and Born charges with their ground state (8 atoms, 100 k-points, 324-point k-mesh for the density and further k-points of its own for the field's response): 1.7 min on 4 vCPUs (AMD EPYC).", "phonopy, phonon spectrum and thermal properties from given force constants (8 atoms): 2 s on 4 vCPUs (Intel Xeon).", "phonopy, phonon density of states from given force constants (8 atoms): 2 s on 4 vCPUs (Intel Xeon).", "Together these used 4.5 vCPU-hours."]}}